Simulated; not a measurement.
{"formula": "CsLiAuSb", "space_group": "R3m", "property": "Bader charges", "method": {"name": "r²SCAN+rVV10, with Bader's analysis of the density", "program": "our DFT code", "known_error": "In our tests on over 100 crystals, our DFT code's and VASP's mean charges of an element differed by 0.01 e in the median, and by about 0.3 e at most, in perchlorates, where our DFT code's match a calculation with all the electrons."}, "notes": ["A Bader charge is not an oxidation state: in a salt it's usually smaller, and in an alloy it also counts how the atoms share the space.", "Our own script averages the atoms' charges, and gives any maximum of the density on a bond between two like atoms of a non-metal or metalloid to those atoms.", "Electrons between the atoms, as in an electride, count as an atom's unless the density has a maximum there.", "The values leave out spin–orbit coupling.", "The remaining notes are on the crystal's structure and ground state.", "The ground state's two gaps alone don't show whether spin–orbit coupling has inverted the bands."], "caution": "The crystal's structure or ground state is in some doubt; see the notes after the results.", "structure": {"cell": {"a": 4.754, "c": 19.15}, "sites": [["Cs", "3a", 0, 0, 0], ["Li", "3a", 0, 0, 0.174], ["Au", "3a", 0, 0, 0.8151], ["Sb", "3a", 0, 0, 0.4944]], "relaxed_in": "r²SCAN+rVV10", "starting_structure": "a calculated one from the Alexandria database"}, "values": {"mean_charges_e": {"Cs": 0.73, "Li": 0.87, "Au": -0.92, "Sb": -0.68}, "mean_basin_volumes_Å3": {"Cs": 43.1, "Li": 4.0, "Au": 33.5, "Sb": 43.9}}, "ground_state": {"method": "r²SCAN+rVV10", "program": "our DFT code", "energy_above_hull_meV_per_atom": 42, "magnetic_order": "none"}, "notes_on_the_results": {"notes": ["The remaining notes are on the crystal's structure and ground state.", "The ground state's bands, in r²SCAN+rVV10, touch or overlap only slightly, and that functional can close a real gap."]}, "run_times": {"this_property": ["Our DFT code, r²SCAN+rVV10 single point with Bader charges (4 atoms, 1,936 k-points): 29 s on 4 vCPUs (Intel Xeon)."]}}